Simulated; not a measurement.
{"formula": "Ti3VCo2", "space_group": "P4/mmm", "property": "electric field gradients and quadrupole couplings", "method": {"name": "r²SCAN", "program": "dft", "known_error": "In our tests on 74 crystals, none a known magnet or with a U, 83 quadrupole couplings lay typically 10% from the measured ones, but small ones can be far off, and in four salts with nearly degenerate d orbitals Fe's Mössbauer splittings were mostly 1.6 to 3 times too large."}, "notes": ["The gradients are for atoms at rest. Vzz is the tensor's principal value of largest size. A coupling is the size of eQVzz/h, for the isotope's tabulated quadrupole moment Q (Stone, IAEA, INDC(NDS)-0833, 2021). A site's number counts its element's sites in the structure's order.", "The gradients are those of the magnetic state, whose order, uneven filling of the orbitals or slight distortion can give a site a gradient or an asymmetry that the structure's symmetry forbids. Where it makes a site's atoms differ, the largest is given. An NQR line leaves out the hyperfine field of that order, which would split it.", "The remaining notes are on the crystal's structure and ground state.", "r²SCAN puts the magnetic metals Cr, Fe and Co too low in energy beside many of their compounds, so one that has been made can seem unstable, most of all where that element is among its competing phases.", "r²SCAN can give a metal moments that are too large, or that the real one lacks, and can choose the wrong order."], "caution": "Some of these results are doubtful; see the notes after them.", "structure": {"cell": {"a": 3.014, "c": 9.239}, "sites": [["Ti", "1a", 0, 0, 0], ["Ti", "2g", 0, 0, 0.3234], ["V", "1d", 0.5, 0.5, 0.5], ["Co", "2h", 0.5, 0.5, 0.1567]], "relaxed_in": "r²SCAN", "starting_structure": "a calculated one from the Alexandria database"}, "values": {"sites": {"Ti1": {"Vzz_1e21_V_per_m2": 0.83, "asymmetry": 0.0, "isotope": "49Ti", "quadrupole_coupling_size_MHz": 4.98, "highest_NQR_line_MHz": 1.07}, "Ti2": {"Vzz_1e21_V_per_m2": 0.23, "asymmetry": 0.0, "isotope": "49Ti", "quadrupole_coupling_size_MHz": 1.36, "highest_NQR_line_MHz": 0.291}, "V": {"Vzz_1e21_V_per_m2": 3.39, "asymmetry": 0.0, "Vzz_axis": "along c", "isotope": "51V", "quadrupole_coupling_size_MHz": 4.26, "highest_NQR_line_MHz": 0.914}, "Co": {"Vzz_1e21_V_per_m2": -1.86, "asymmetry": 0.0, "isotope": "59Co", "quadrupole_coupling_size_MHz": 18.9, "highest_NQR_line_MHz": 4.05}}}, "ground_state": {"method": "r²SCAN", "program": "dft", "energy_above_hull_meV_per_atom": 34, "magnetic_order": "ferrimagnetic"}, "notes_on_the_results": {"notes": ["By Löwdin's projections, V's d orbitals hold 4.02 electrons, and dxy + dx²−y² − (dxz + dyz)/2 − dz² is −0.03, with z along the axis of Vzz. These counts move charge from anions to cations, so they compare only between sites with like neighbours, and to about 0.03 electron. A positive imbalance makes Vzz more positive, but uneven p orbitals, which aren't counted, often outweigh it.", "At Ti1, Ti2 and Co, a coarser mesh of k-points may change the gradient by up to a quarter, or by 0.04 × 10²¹ V/m² where it is small."]}, "run_times": {"this_property": ["r²SCAN single point with electric field gradients, 2 runs (6 atoms, spin-polarised): 45 s (2,250 k-points) and 74 s (4,704 k-points) on 16 vCPUs (AMD EPYC).", "r²SCAN single point (6 atoms, 1,024 k-points, spin-polarised): 54 s on 4 vCPUs (AMD EPYC).", "Together these used 35 vCPU-minutes."]}}